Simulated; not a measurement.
{"formula": "RbPt2S3", "space_group": "R-3m", "property": "Seebeck coefficient against doping and temperature", "of": {"carriers": "electrons"}, "method": {"name": "Boltzmann equation at a constant relaxation time, on r²SCAN's bands with spin–orbit coupling", "program": "The DFT code and BoltzTraP2 26.3.1", "known_error": "In our only tests with gaps over 1 eV in r²SCAN, on three oxides and TiCoSb, whose gaps reach 2.2 eV, it fell short of all 14 measured coefficients, typically by a third."}, "notes": ["BoltzTraP2 interpolated the bands from 118 k-points that symmetry leaves distinct, and misses further points near the edges by about 1 meV.", "Each mass is that of one parabolic band with as many electrons and the same conductivity or Seebeck coefficient. Those are of the electrons alone, and count the undoped crystal's own among them.", "The values without an axis are for grains of all orientations side by side.", "While one sign of carrier conducts, the coefficient depends on how the relaxation time changes with energy, and not on its length. The second set of values has scattering in proportion to the density of states, which in doped crystals missed measurements by more, nearly always falling short, and sometimes had the wrong sign.", "The highest power factor is sought among the dopings of 10¹⁷ to 10²¹ per cm³ that give the coefficient the carriers' own sign, and leave the Fermi level within 0.5 eV of the gap.", "Doping only moves the Fermi level in the static crystal's bands, which is crude at 10²¹ per cm³. Phonon drag and polarons are left out, and whether the crystal can be so doped or so heated isn't calculated.", "The remaining notes are on the crystal's structure and ground state.", "The gap in r²SCAN is typically 20 to 30% too narrow, by our tests.", "With spin–orbit coupling a gap in r²SCAN is usually too narrow, so it needn't be nearer the real one than the gap without."], "values": {"net_doping_per_cm3": [1e+18, 1e+19, 1e+20, 1e+21], "seebeck_coefficient_microvolt_per_K": {"300 K": [-537, -340, -158, -45], "600 K": [-630, -433, -240, -80], "900 K": [-676, -483, -287, -108]}, "seebeck_coefficient_with_scattering_by_density_of_states_microvolt_per_K": {"300 K": [-480, -285, -111, -6], "600 K": [-570, -372, -182, -40], "900 K": [-623, -427, -233, -75]}, "seebeck_coefficient_by_axis_microvolt_per_K": {"a": {"300 K": [-538, -341, -160, -47], "600 K": [-633, -435, -243, -84], "900 K": [-680, -486, -291, -112]}, "c": {"300 K": [-530, -334, -151, -30], "600 K": [-614, -416, -223, -49], "900 K": [-647, -456, -259, -66]}}, "conductivity_over_relaxation_time_1e18_per_ohm_m_s": {"300 K": [0.05, 0.49, 4.8, 36], "600 K": [0.044, 0.44, 4.2, 33], "900 K": [0.038, 0.38, 3.7, 29]}, "conductivity_over_relaxation_time_by_axis_1e18_per_ohm_m_s": {"a": {"300 K": [0.064, 0.63, 6.2, 49], "600 K": [0.057, 0.57, 5.5, 44], "900 K": [0.051, 0.5, 4.9, 40]}, "c": {"300 K": [0.022, 0.21, 2.0, 12], "600 K": [0.017, 0.17, 1.7, 10], "900 K": [0.014, 0.14, 1.3, 8.5]}}, "undoped_seebeck_coefficient_microvolt_per_K": {"900 K": -655}, "undoped_seebeck_coefficient_with_scattering_by_density_of_states_microvolt_per_K": {"900 K": -762}, "undoped_seebeck_coefficient_by_axis_microvolt_per_K": {"a": {"900 K": -674}, "c": {"900 K": -530}}, "undoped_conductivity_over_relaxation_time_1e18_per_ohm_m_s": {"900 K": 0.0055}, "undoped_conductivity_over_relaxation_time_by_axis_1e18_per_ohm_m_s": {"a": {"900 K": 0.0072}, "c": {"900 K": 0.0021}}, "undoped_carriers_of_each_sign_per_cm3": {"900 K": 1.3e+17}, "fermi_level_above_the_conduction_band_bottom_eV": {"300 K": [-0.1, -0.04, 0.04, 0.21], "600 K": [-0.25, -0.13, 0.0, 0.2], "900 K": [-0.43, -0.25, -0.07, 0.18]}, "conductivity_mass_in_electron_masses": {"300 K": [0.57, 0.57, 0.59, 0.77], "600 K": [0.64, 0.64, 0.66, 0.86], "900 K": [0.75, 0.75, 0.77, 0.96]}, "seebeck_mass_in_electron_masses": {"300 K": [1.4, 1.4, 1.4, 1.5], "600 K": [1.4, 1.4, 1.5, 1.4], "900 K": [1.4, 1.4, 1.4, 1.3]}, "highest_power_factor_over_relaxation_time_1e10_W_per_m_K2_s": {"300 K": 12, "600 K": 30, "900 K": 42}, "doping_at_that_power_factor_per_cm3": {"300 K": 1e+20, "600 K": 3e+20, "900 K": 4e+20}, "seebeck_coefficient_at_that_power_factor_microvolt_per_K": {"300 K": -136, "600 K": -154, "900 K": -170}, "gap_of_these_bands_eV": 1.35}, "structure": {"cell": {"a": 7.096, "c": 20.192}, "sites": [["Rb", "6c", 0, 0, 0.194], ["Pt", "3a", 0, 0, 0], ["Pt", "9e", 0.5, 0, 0], ["S", "18h", 0.1628, 0.8372, 0.6086]], "relaxed_in": "r²SCAN", "starting_structure": "a calculated one from the Materials Cloud three-dimensional crystals database, as copied in the data set Massive Atomic Diversity"}, "ground_state": {"method": "r²SCAN", "program": "dft", "energy_above_hull_meV_per_atom": 0, "magnetic_order": "none"}, "notes_on_the_results": {"notes": ["The bands have a gap of 1.35 eV, against a gap of 1.45 eV without spin–orbit coupling.", "Within 0.3 eV of their bottom, the conduction bands have minima at the zone-boundary point k = (0, 0.5, 1) (3 valleys). Here k is in the reciprocal axes of the conventional cell. Valleys with a barrier of under 15 meV between them count as one.", "The undoped values hang on the gap, and the coefficient above all on the assumption that electrons and holes have the same relaxation time. At 300 and 600 K the gap is too wide for the sums to give them."]}, "run_times": {"this_property": ["r²SCAN+SOC single point with band energies, 3 runs (12 atoms, 50 k-points): from 13 s (bands at 24 k-points) to 24 s (bands at 82 k-points) on 16 vCPUs (AMD EPYC), summing to 54 s.", "BoltzTraP2, band interpolation and Boltzmann transport (12 atoms, 14 bands, 118 irreducible k-points): 6 s on 4 vCPUs (AMD EPYC).", "BoltzTraP2, band interpolation and search for valleys (12 atoms, 14 bands, 118 irreducible k-points): 3 s on 4 vCPUs (AMD EPYC).", "Together these used 15 vCPU-minutes."]}}